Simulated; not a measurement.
{"formula": "PtAg3Au4", "space_group": "Immm", "property": "orbital make-up of the electronic states", "method": {"name": "r²SCAN, with Löwdin's projections of the states", "program": "our DFT code", "known_error": "In our tests on 61 crystals, our DFT code and VASP agreed within 0.05 eV on a centre and 1 point on a share nine times in ten, but another choice of orbitals often changes a share by 10 to 60% of itself, and typically moves a centre by 0.1 eV, or by 0.3 for an early metal's d and 0.7 for a metal's p."}, "notes": ["Our DFT code projects the states on free atoms' orbitals, made orthogonal by Löwdin's method, and our own script averages over energy, so counts and shares are approximate.", "A shell's centre is the mean energy of the middle 80% of its filled states, over all its element's atoms, and its marks are the means around their 10% and 90% points. Its count includes its share of the bonds, so a formally empty shell has one too.", "Energies are from the Fermi level, and states are counted down to −12 eV. A shell may have gaps between its marks, so its centre is a mean and needn't be a level. Weight in a distant band can pull a mark far out, and the centre too.", "Densities of states are of both spins, and are converged to about 5%, except beside narrow peaks and in dips. Those at the Fermi level are averaged over about 0.1 eV, so beside a steep edge they take in its tail.", "These states are calculated without spin–orbit coupling, which would split Au 5d and Pt 5d."], "caution": "Some of these results are doubtful; see the notes after them.", "structure": {"cell": {"a": 2.946, "b": 4.821, "c": 19.46}, "sites": [["Pt", "2a", 0, 0, 0], ["Ag", "2c", 0.5, 0.5, 0], ["Ag", "4i", 0, 0, 0.2432], ["Au", "4j", 0.5, 0, 0.1196], ["Au", "4j", 0.5, 0, 0.3694]], "relaxed_in": "r²SCAN", "starting_structure": "a calculated one from the Alexandria database"}, "values": {"filled_shells": {"Pt 5d": {"electrons_per_atom": 9.2, "centre_eV": -2.34, "lower_mark_eV": -5.3, "upper_mark_eV": -0.8}, "Ag 4d": {"electrons_per_atom": 9.9, "centre_eV": -4.55, "lower_mark_eV": -6.1, "upper_mark_eV": -2.9}, "Au 5d": {"electrons_per_atom": 9.8, "centre_eV": -4.28, "lower_mark_eV": -6.2, "upper_mark_eV": -2.3}}, "states_at_the_fermi_level_per_eV_per_atom": 0.26, "mean_states_per_eV_per_atom_in_ranges_from_the_fermi_level": {"−1.5 to 0 eV": 0.52, "−0.3 to 0 eV": 0.31, "0 to 0.3 eV": 0.25, "0 to 1.5 eV": 0.27}, "shares_at_the_fermi_level_percent": {"Pt 5d": 18, "Au 5d": 16, "Ag 4d": 6, "the rest": 60}, "states_at_the_fermi_level_per_eV_per_atom_of_its_element": {"Pt 5d": 0.37, "Ag 4d": 0.039, "Au 5d": 0.084}}, "ground_state": {"method": "r²SCAN", "program": "our DFT code", "energy_above_hull_meV_per_atom": 60, "magnetic_order": "none"}, "notes_on_the_results": {"notes": ["Within 1.5 eV of the Fermi level the density of states, per eV and atom and averaged over about 0.1 eV, is highest (1.39) at the lower end of that range. Within 1.5 eV of the Fermi level it is lowest (0.25) at +0.15 eV.", "The rest of the states lies in shells that aren't named, such as most elements' outer s, or in no orbital, as between the atoms. At the Fermi level it is so large that the named shells are a poor description. Most metals' empty p shells aren't projected on, so their neighbours' counts and shares take in part of that weight."]}, "run_times": {"this_property": ["Our DFT code, r²SCAN single point with density of states (8 atoms, 12×12×12 k-mesh, 22×22×22 k-mesh for the density of states): 2.4 min on 16 vCPUs (Intel Xeon)."]}}